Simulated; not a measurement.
{"material": "amorphous Ga₀.₆Ba₀.₄O₁.₃ on GaN", "family": "amorphous insulators on GaN and silicon carbide", "design": {"channel": "GaN", "host": "Ga", "guest": "Ba", "share": 0.4, "nitrogen": 0}, "what": "one periodic stack of amorphous Ga₀.₆Ba₀.₄O₁.₃ and GaN(0001), with two interfaces", "formula": "Ba20Ga150H18N120O74", "method": "Quenched from the melt with the learned potential PET-MAD, and partly relaxed in r²SCAN with the channel's inner planes held. The barriers use this stack's line-up, HSE06 edges for the channel, and dielectric-dependent PBE0 edges for the vibrating glass. The channel is two mirrored halves, whose backs are capped with hydrogen and face each other across a gap.", "check_against_measurements": {"summary": "Barriers for holes were compared with 18 photoemission values from three groups, mostly of simple oxides on GaN. A change of insulator within one group's values was 0.63 eV off, against 1.03 eV for predicting no change, but among the metal oxides alone it was hardly better than predicting no change. Barriers for electrons failed the same check (1.6 eV off, no better than no change), and oxynitrides, the interface's own dipole and the other properties are unchecked.", "properties": {"barrier for holes": {"bar": "missed, with an error in a change of 0.63 eV, where 0.5 was allowed and predicting no change gives 1.03", "least_change_taken_as_resolved": "0.65 eV"}}, "failed": {"barrier for electrons": "an error in a change of 1.63 eV, against a bar of 0.50 and 1.60 for predicting no change"}}, "known_limit": "Against 12 measured cases on GaN and SiC, ten of this method's conduction edges were within about 0.8 eV, as often high as low. MgO's was about 3 eV too low, and that of an oxide of Al and Ti 1.5 eV too high. So a change in the barrier for electrons between insulators was no better than predicting none.", "caveats": ["By our own rule, a cell is partly crystallised if its cations' strongest Bragg peak is over half a perfect crystal's. Glassy ones have 0.15 to 0.4 of it, and some lie between.", "The hybrid's gaps of these glasses can miss those of real films by about 2 eV either way. Silica's is 9.9 eV against a measured 8.9 (Afanas'ev and Stesmans, 2000), and MgO's barriers on GaN are 2.3 eV for holes and 0.1 for electrons, against a measured 1.2 and 2.8 (Supardan and colleagues, 2019)."], "against_photoemission": "This very pair wasn't compared. In the check's Ga₂O₃ on GaN, the insulator's conduction edge over the channel's valence edge is 0.38 eV below one group's measured value, and the barrier for holes is within 0.1 eV of one group's measured value. This design may miss by another amount.", "quench_ps": 13.8, "partly_crystallised": false, "strongest_bragg_peak_of_the_cations": 0.263, "barriers_ev": {"electrons": 1.415, "holes": 0.61}, "r2scan_gap_at_one_k_point_ev": 2.036, "largest_force_left_ev_angstrom": 0.044, "structure_from_learned_potential": {"lattice_angstrom": [[9.567, 5.524, 0.0], [-9.567, 5.524, 0.0], [0.0, 0.0, 49.973]], "sites_fractional": [["Ga", 0.0013, 0.4994, 0.5587], ["Ga", 0.1648, 0.8321, 0.5615], ["Ga", 0.0014, 0.0, 0.5611], ["Ga", 0.169, 0.3372, 0.5616], ["Ga", 0.3369, 0.6697, 0.5622], ["Ga", 0.3348, 0.1666, 0.5595], ["Ga", 0.5034, 0.5033, 0.5609], ["Ga", 0.6673, 0.8353, 0.5622], ["Ga", 0.5016, 0.0026, 0.5617], ["Ga", 0.6673, 0.3325, 0.5585], ["Ga", 0.8334, 0.6696, 0.5596], ["Ga", 0.8369, 0.1689, 0.5613], ["N", 0.1685, 0.6681, 0.5482], ["N", 0.3315, 0.9979, 0.5488], ["N", 0.1673, 0.1674, 0.5484], ["N", 0.3371, 0.503, 0.5489], ["N", 0.5016, 0.8364, 0.5489], ["N", 0.5014, 0.3346, 0.5481], ["N", 0.6678, 0.6687, 0.548], ["N", 0.836, 0.0011, 0.549], ["N", 0.6691, 0.168, 0.5477], ["N", 0.8331, 0.5016, 0.5481], ["N", 0.0003, 0.834, 0.5483], ["N", 0.0027, 0.3344, 0.5479], ["Ga", 0.1678, 0.6675, 0.5094], ["Ga", 0.3332, 0.9992, 0.5095], ["Ga", 0.1663, 0.1668, 0.5094], ["Ga", 0.3336, 0.5006, 0.5097], ["Ga", 0.5002, 0.8336, 0.5099], ["Ga", 0.5, 0.3339, 0.5089], ["Ga", 0.6665, 0.6672, 0.5092], ["Ga", 0.8335, 0.9999, 0.5098], ["Ga", 0.6669, 0.1661, 0.509], ["Ga", 0.8334, 0.5004, 0.5088], ["Ga", 0.0006, 0.8339, 0.5092], ["Ga", 0.0003, 0.3328, 0.5091], ["N", 0.0, 0.5, 0.4967], ["N", 0.1667, 0.8333, 0.4967], ["N", 0.0, 0.0, 0.4967], ["N", 0.1667, 0.3333, 0.4967], ["N", 0.3333, 0.6667, 0.4967], ["N", 0.3333, 0.1667, 0.4967], ["N", 0.5, 0.5, 0.4967], ["N", 0.6667, 0.8333, 0.4967], ["N", 0.5, 0.0, 0.4967], ["N", 0.6667, 0.3333, 0.4967], ["N", 0.8333, 0.6667, 0.4967], ["N", 0.8333, 0.1667, 0.4967], ["Ga", 0.0, 0.5, 0.4575], ["Ga", 0.1667, 0.8333, 0.4575], ["Ga", 0.0, 0.0, 0.4575], ["Ga", 0.1667, 0.3333, 0.4575], ["Ga", 0.3333, 0.6667, 0.4575], ["Ga", 0.3333, 0.1667, 0.4575], ["Ga", 0.5, 0.5, 0.4575], ["Ga", 0.6667, 0.8333, 0.4575], ["Ga", 0.5, 0.0, 0.4575], ["Ga", 0.6667, 0.3333, 0.4575], ["Ga", 0.8333, 0.6667, 0.4575], ["Ga", 0.8333, 0.1667, 0.4575], ["N", 0.1667, 0.6667, 0.4447], ["N", 0.3333, 1.0, 0.4447], ["N", 0.1667, 0.1667, 0.4447], ["N", 0.3333, 0.5, 0.4447], ["N", 0.5, 0.8333, 0.4447], ["N", 0.5, 0.3333, 0.4447], ["N", 0.6667, 0.6667, 0.4447], ["N", 0.8333, 1.0, 0.4447], ["N", 0.6667, 0.1667, 0.4447], ["N", 0.8333, 0.5, 0.4447], ["N", 0.0, 0.8333, 0.4447], ["N", 1.0, 0.3333, 0.4447], ["Ga", 0.1667, 0.6667, 0.4055], ["Ga", 0.3333, 1.0, 0.4055], ["Ga", 0.1667, 0.1667, 0.4055], ["Ga", 0.3333, 0.5, 0.4055], ["Ga", 0.5, 0.8333, 0.4055], ["Ga", 0.5, 0.3333, 0.4055], ["Ga", 0.6667, 0.6667, 0.4055], ["Ga", 0.8333, 1.0, 0.4055], ["Ga", 0.6667, 0.1667, 0.4055], ["Ga", 0.8333, 0.5, 0.4055], ["Ga", 0.0, 0.8333, 0.4055], ["Ga", 1.0, 0.3333, 0.4055], ["N", 0.0, 0.5, 0.3927], ["N", 0.1667, 0.8333, 0.3927], ["N", 0.0, 0.0, 0.3927], ["N", 0.1667, 0.3333, 0.3927], ["N", 0.3333, 0.6667, 0.3927], ["N", 0.3333, 0.1667, 0.3927], ["N", 0.5, 0.5, 0.3927], ["N", 0.6667, 0.8333, 0.3927], ["N", 0.5, 0.0, 0.3927], ["N", 0.6667, 0.3333, 0.3927], ["N", 0.8333, 0.6667, 0.3927], ["N", 0.8333, 0.1667, 0.3927], ["Ga", 0.0, 0.5, 0.3536], ["Ga", 0.1667, 0.8333, 0.3536], ["Ga", 0.0, 0.0, 0.3536], ["Ga", 0.1667, 0.3333, 0.3536], ["Ga", 0.3333, 0.6667, 0.3536], ["Ga", 0.3333, 0.1667, 0.3536], ["Ga", 0.5, 0.5, 0.3536], ["Ga", 0.6667, 0.8333, 0.3536], ["Ga", 0.5, 0.0, 0.3536], ["Ga", 0.6667, 0.3333, 0.3536], ["Ga", 0.8333, 0.6667, 0.3536], ["Ga", 0.8333, 0.1667, 0.3536], ["N", 0.1667, 0.6667, 0.3408], ["N", 0.3333, 1.0, 0.3408], ["N", 0.1667, 0.1667, 0.3408], ["N", 0.3333, 0.5, 0.3408], ["N", 0.5, 0.8333, 0.3408], ["N", 0.5, 0.3333, 0.3408], ["N", 0.6667, 0.6667, 0.3408], ["N", 0.8333, 1.0, 0.3408], ["N", 0.6667, 0.1667, 0.3408], ["N", 0.8333, 0.5, 0.3408], ["N", 0.0, 0.8333, 0.3408], ["N", 1.0, 0.3333, 0.3408], ["H", 0.3333, 1.0, 0.3203], ["H", 0.1667, 0.1667, 0.3203], ["H", 0.3333, 0.5, 0.3203], ["H", 0.5, 0.8333, 0.3203], ["H", 0.6667, 0.6667, 0.3203], ["H", 0.6667, 0.1667, 0.3203], ["H", 0.8333, 0.5, 0.3203], ["H", 0.0, 0.8333, 0.3203], ["H", 1.0, 0.3333, 0.3203], ["Ga", 0.0033, 0.5022, 0.0018], ["Ga", 0.1659, 0.8336, 0.0007], ["Ga", 0.0029, 0.0074, 0.999], ["Ga", 0.1698, 0.3366, 0.0008], ["Ga", 0.3341, 0.664, 0.9989], ["Ga", 0.3323, 0.1643, 0.9991], ["Ga", 0.5023, 0.496, 0.9989], ["Ga", 0.6657, 0.833, 0.9998], ["Ga", 0.4997, 0.9988, 0.0012], ["Ga", 0.6656, 0.3267, 0.0019], ["Ga", 0.8343, 0.6706, 0.0007], ["Ga", 0.836, 0.1664, 0.002], ["N", 0.169, 0.6679, 0.0133], ["N", 0.3317, 0.9995, 0.0132], ["N", 0.1673, 0.1682, 0.0129], ["N", 0.3388, 0.5013, 0.0123], ["N", 0.4995, 0.8301, 0.013], ["N", 0.5, 0.3299, 0.013], ["N", 0.6658, 0.6645, 0.0122], ["N", 0.8342, 0.9986, 0.0131], ["N", 0.6679, 0.1629, 0.0141], ["N", 0.833, 0.5017, 0.0125], ["N", 0.0006, 0.838, 0.0123], ["N", 0.0029, 0.336, 0.0137], ["Ga", 0.1679, 0.6672, 0.0521], ["Ga", 0.3332, 0.0004, 0.0519], ["Ga", 0.1667, 0.1665, 0.0518], ["Ga", 0.3345, 0.5008, 0.0516], ["Ga", 0.4999, 0.8325, 0.0518], ["Ga", 0.4993, 0.3328, 0.0518], ["Ga", 0.666, 0.6661, 0.0516], ["Ga", 0.8336, 0.9993, 0.052], ["Ga", 0.6666, 0.1657, 0.0526], ["Ga", 0.8333, 0.5005, 0.052], ["Ga", 0.0005, 0.8346, 0.0518], ["Ga", 0.0008, 0.3337, 0.0525], ["N", 0.0, 0.5, 0.0648], ["N", 0.1667, 0.8333, 0.0648], ["N", 0.0, 0.0, 0.0648], ["N", 0.1667, 0.3333, 0.0648], ["N", 0.3333, 0.6667, 0.0648], ["N", 0.3333, 0.1667, 0.0648], ["N", 0.5, 0.5, 0.0648], ["N", 0.6667, 0.8333, 0.0648], ["N", 0.5, 0.0, 0.0648], ["N", 0.6667, 0.3333, 0.0648], ["N", 0.8333, 0.6667, 0.0648], ["N", 0.8333, 0.1667, 0.0648], ["Ga", 0.0, 0.5, 0.1039], ["Ga", 0.1667, 0.8333, 0.1039], ["Ga", 0.0, 0.0, 0.1039], ["Ga", 0.1667, 0.3333, 0.1039], ["Ga", 0.3333, 0.6667, 0.1039], ["Ga", 0.3333, 0.1667, 0.1039], ["Ga", 0.5, 0.5, 0.1039], ["Ga", 0.6667, 0.8333, 0.1039], ["Ga", 0.5, 0.0, 0.1039], ["Ga", 0.6667, 0.3333, 0.1039], ["Ga", 0.8333, 0.6667, 0.1039], ["Ga", 0.8333, 0.1667, 0.1039], ["N", 0.1667, 0.6667, 0.1168], ["N", 0.3333, 1.0, 0.1168], ["N", 0.1667, 0.1667, 0.1168], ["N", 0.3333, 0.5, 0.1168], ["N", 0.5, 0.8333, 0.1168], ["N", 0.5, 0.3333, 0.1168], ["N", 0.6667, 0.6667, 0.1168], ["N", 0.8333, 1.0, 0.1168], ["N", 0.6667, 0.1667, 0.1168], ["N", 0.8333, 0.5, 0.1168], ["N", 0.0, 0.8333, 0.1168], ["N", 1.0, 0.3333, 0.1168], ["Ga", 0.1667, 0.6667, 0.1559], ["Ga", 0.3333, 1.0, 0.1559], ["Ga", 0.1667, 0.1667, 0.1559], ["Ga", 0.3333, 0.5, 0.1559], ["Ga", 0.5, 0.8333, 0.1559], ["Ga", 0.5, 0.3333, 0.1559], ["Ga", 0.6667, 0.6667, 0.1559], ["Ga", 0.8333, 1.0, 0.1559], ["Ga", 0.6667, 0.1667, 0.1559], ["Ga", 0.8333, 0.5, 0.1559], ["Ga", 0.0, 0.8333, 0.1559], ["Ga", 1.0, 0.3333, 0.1559], ["N", 0.0, 0.5, 0.1687], ["N", 0.1667, 0.8333, 0.1687], ["N", 0.0, 0.0, 0.1687], ["N", 0.1667, 0.3333, 0.1687], ["N", 0.3333, 0.6667, 0.1687], ["N", 0.3333, 0.1667, 0.1687], ["N", 0.5, 0.5, 0.1687], ["N", 0.6667, 0.8333, 0.1687], ["N", 0.5, 0.0, 0.1687], ["N", 0.6667, 0.3333, 0.1687], ["N", 0.8333, 0.6667, 0.1687], ["N", 0.8333, 0.1667, 0.1687], ["Ga", 0.0, 0.5, 0.2079], ["Ga", 0.1667, 0.8333, 0.2079], ["Ga", 0.0, 0.0, 0.2079], ["Ga", 0.1667, 0.3333, 0.2079], ["Ga", 0.3333, 0.6667, 0.2079], ["Ga", 0.3333, 0.1667, 0.2079], ["Ga", 0.5, 0.5, 0.2079], ["Ga", 0.6667, 0.8333, 0.2079], ["Ga", 0.5, 0.0, 0.2079], ["Ga", 0.6667, 0.3333, 0.2079], ["Ga", 0.8333, 0.6667, 0.2079], ["Ga", 0.8333, 0.1667, 0.2079], ["N", 0.1667, 0.6667, 0.2207], ["N", 0.3333, 1.0, 0.2207], ["N", 0.1667, 0.1667, 0.2207], ["N", 0.3333, 0.5, 0.2207], ["N", 0.5, 0.8333, 0.2207], ["N", 0.5, 0.3333, 0.2207], ["N", 0.6667, 0.6667, 0.2207], ["N", 0.8333, 1.0, 0.2207], ["N", 0.6667, 0.1667, 0.2207], ["N", 0.8333, 0.5, 0.2207], ["N", 0.0, 0.8333, 0.2207], ["N", 1.0, 0.3333, 0.2207], ["H", 0.3333, 1.0, 0.2411], ["H", 0.1667, 0.1667, 0.2411], ["H", 0.3333, 0.5, 0.2411], ["H", 0.5, 0.8333, 0.2411], ["H", 0.6667, 0.6667, 0.2411], ["H", 0.6667, 0.1667, 0.2411], ["H", 0.8333, 0.5, 0.2411], ["H", 0.0, 0.8333, 0.2411], ["H", 1.0, 0.3333, 0.2411], ["Ba", 0.1874, 0.6335, 0.7209], ["Ga", 0.2118, 0.9952, 0.761], ["O", 0.7404, 0.6725, 0.7023], ["O", 0.8489, 0.5262, 0.646], ["Ba", 0.8119, 0.0732, 0.829], ["Ba", 0.0364, 0.9086, 0.7007], ["O", 0.3683, 0.877, 0.9172], ["O", 0.4006, 0.6667, 0.8831], ["O", 0.6688, 0.8232, 0.5979], ["O", 0.5356, 0.5062, 0.598], ["Ga", 0.8371, 0.8508, 0.9482], ["O", 0.4663, 0.9533, 0.6888], ["O", 0.6805, 0.8353, 0.9632], ["O", 0.5678, 0.565, 0.8293], ["Ga", 0.4973, 0.0315, 0.8468], ["Ga", 0.9753, 0.6762, 0.8847], ["Ga", 0.6791, 0.6902, 0.6166], ["O", 0.4755, 0.3314, 0.918], ["O", 0.1789, 0.3429, 0.9639], ["Ga", 0.9946, 0.8381, 0.62], ["O", 0.1689, 0.1868, 0.6457], ["O", 0.3852, 0.1325, 0.7783], ["O", 0.034, 0.9999, 0.5989], ["O", 0.7027, 0.9018, 0.6783], ["Ba", 0.74, 0.3161, 0.8799], ["Ga", 0.6759, 0.1657, 0.6126], ["O", 0.6722, 0.3436, 0.5986], ["Ga", 0.5354, 0.8399, 0.6973], ["Ga", 0.1598, 0.6805, 0.7844], ["Ga", 0.9479, 0.5189, 0.8307], ["Ba", 0.8774, 0.085, 0.6444], ["O", 0.5917, 0.0103, 0.8774], ["O", 0.6843, 0.1601, 0.6477], ["Ba", 0.8055, 0.1038, 0.7218], ["Ga", 0.7134, 0.743, 0.6719], ["Ba", 0.0674, 0.3479, 0.7814], ["O", 0.0265, 0.1399, 0.7007], ["Ba", 0.5246, 0.5239, 0.88], ["O", 0.8534, 0.611, 0.8178], ["O", 0.7813, 0.8408, 0.85], ["O", 0.4901, 0.1913, 0.8486], ["O", 0.3175, 0.6669, 0.5985], ["O", 0.8552, 0.0959, 0.7706], ["Ga", 0.1585, 0.6548, 0.6105], ["Ga", 0.3159, 0.2244, 0.668], ["O", 0.993, 0.5037, 0.9641], ["O", 0.8365, 0.6681, 0.5985], ["O", 0.1619, 0.6307, 0.6465], ["O", 0.8298, 0.1765, 0.5973], ["Ba", 0.2107, 0.0066, 0.9192], ["O", 0.8536, 0.6991, 0.9619], ["O", 0.2644, 0.9154, 0.7328], ["O", 0.1213, 0.5757, 0.8159], ["O", 0.6692, 0.3003, 0.9651], ["O", 0.59, 0.6097, 0.6482], ["Ba", 0.4019, 0.6945, 0.826], ["Ba", 0.8487, 0.6479, 0.7583], ["O", 0.296, 0.0648, 0.6819], ["Ba", 0.4794, 0.5935, 0.7379], ["O", 0.9265, 0.2826, 0.9204], ["O", 0.8232, 0.3287, 0.8288], ["O", 0.02, 0.9325, 0.7551], ["Ba", 0.677, 0.4204, 0.6857], ["Ga", 0.5035, 0.3396, 0.6127], ["Ga", 0.751, 0.7057, 0.8234], ["O", 0.787, 0.633, 0.8856], ["Ga", 0.0191, 0.6491, 0.6623], ["Ba", 0.1833, 0.9866, 0.8306], ["O", 0.1772, 0.2413, 0.9195], ["Ga", 0.6174, 0.4043, 0.9428], ["O", 0.1562, 0.8139, 0.9632], ["Ba", 0.3762, 0.9578, 0.6427], ["Ba", 0.5987, 0.3558, 0.8092], ["O", 0.5556, 0.9712, 0.8181], ["Ba", 0.1836, 0.5232, 0.9175], ["Ga", 0.3958, 0.0408, 0.7089], ["O", 0.9911, 0.5091, 0.5961], ["O", 0.9915, 0.0205, 0.9605], ["Ga", 0.3283, 0.8279, 0.9524], ["O", 0.8298, 0.8953, 0.9131], ["O", 0.9824, 0.6218, 0.6972], ["O", 0.4828, 0.9821, 0.9652], ["O", 0.7985, 0.4657, 0.9281], ["O", 0.1869, 0.4022, 0.737], ["O", 0.51, 0.0408, 0.5971], ["O", 0.4052, 0.6587, 0.6919], ["Ga", 0.1785, 0.1779, 0.61], ["O", 0.5037, 0.4649, 0.9618], ["O", 0.0176, 0.5577, 0.7625], ["Ga", 0.9736, 0.6447, 0.9469], ["O", 0.1688, 0.3258, 0.5978], ["O", 0.5908, 0.8666, 0.7325], ["O", 0.3195, 0.6649, 0.962], ["O", 0.0435, 0.0898, 0.8082], ["O", 0.0699, 0.6972, 0.916], ["O", 0.3447, 0.1904, 0.597], ["Ga", 0.8529, 0.8259, 0.8815], ["Ga", 0.4141, 0.8379, 0.8845], ["O", 0.038, 0.8657, 0.8762], ["O", 0.339, 0.3587, 0.6917], ["Ga", 0.8464, 0.3398, 0.9483], ["O", 0.2668, 0.1763, 0.7374], ["O", 0.5781, 0.436, 0.7576], ["O", 0.839, 0.8221, 0.6401], ["O", 0.0844, 0.8317, 0.6502], ["O", 0.3277, 0.6893, 0.7747], ["O", 0.9823, 0.5375, 0.8674], ["Ga", 0.9283, 0.9822, 0.7806], ["Ba", 0.659, 0.0014, 0.9293], ["O", 0.3277, 0.8696, 0.8558], ["Ga", 0.0246, 0.2044, 0.9435], ["Ga", 0.837, 0.5038, 0.611], ["Ga", 0.1911, 0.2669, 0.7169], ["O", 0.7814, 0.8059, 0.7919], ["O", 0.8575, 0.1862, 0.9653], ["Ga", 0.452, 0.2572, 0.7491], ["Ga", 0.3285, 0.3118, 0.9449], ["Ba", 0.4937, 0.9576, 0.7688], ["O", 0.185, 0.8576, 0.7882], ["Ba", 0.3259, 0.5166, 0.6489], ["O", 0.479, 0.2939, 0.6472], ["O", 0.5412, 0.1959, 0.7249], ["O", 0.14, 0.8089, 0.5988], ["O", 0.3149, 0.1599, 0.9629]]}, "structure_after_r2scan": {"lattice_angstrom": [[9.567, 5.524, 0.0], [-9.567, 5.524, 0.0], [0.0, 0.0, 49.973]], "sites_fractional": [["Ga", 0.9993, 0.4983, 0.5592], ["Ga", 0.1635, 0.8308, 0.562], ["Ga", 0.0002, 0.999, 0.5613], ["Ga", 0.1677, 0.3364, 0.5618], ["Ga", 0.335, 0.6687, 0.5627], ["Ga", 0.3333, 0.1656, 0.5598], ["Ga", 0.5021, 0.5027, 0.5613], ["Ga", 0.6653, 0.8341, 0.5624], ["Ga", 0.5002, 0.0016, 0.5617], ["Ga", 0.6656, 0.3313, 0.5591], ["Ga", 0.832, 0.6686, 0.5601], ["Ga", 0.8352, 0.1678, 0.5619], ["N", 0.1666, 0.6668, 0.5484], ["N", 0.3299, 0.9971, 0.5489], ["N", 0.1661, 0.1665, 0.5485], ["N", 0.336, 0.5025, 0.5491], ["N", 0.4997, 0.8351, 0.549], ["N", 0.5002, 0.3338, 0.5482], ["N", 0.6669, 0.6677, 0.5481], ["N", 0.8347, 0.0003, 0.5492], ["N", 0.668, 0.1676, 0.5478], ["N", 0.8315, 0.5006, 0.5483], ["N", 0.9992, 0.8329, 0.5485], ["N", 0.001, 0.3335, 0.5481], ["Ga", 0.1676, 0.6673, 0.5096], ["Ga", 0.3329, 0.9991, 0.5097], ["Ga", 0.1661, 0.1668, 0.5095], ["Ga", 0.3336, 0.5007, 0.51], ["Ga", 0.4999, 0.8334, 0.51], ["Ga", 0.4999, 0.3338, 0.5091], ["Ga", 0.6665, 0.6672, 0.5094], ["Ga", 0.8333, 0.9999, 0.51], ["Ga", 0.6669, 0.1662, 0.5092], ["Ga", 0.8332, 0.5004, 0.509], ["Ga", 0.0004, 0.8337, 0.5094], ["Ga", 0.0001, 0.3327, 0.5094], ["N", 0.0, 0.5, 0.4967], ["N", 0.1667, 0.8333, 0.4967], ["N", 0.0, 0.0, 0.4967], ["N", 0.1667, 0.3333, 0.4967], ["N", 0.3333, 0.6667, 0.4967], ["N", 0.3333, 0.1667, 0.4967], ["N", 0.5, 0.5, 0.4967], ["N", 0.6667, 0.8333, 0.4967], ["N", 0.5, 0.0, 0.4967], ["N", 0.6667, 0.3333, 0.4967], ["N", 0.8333, 0.6667, 0.4967], ["N", 0.8333, 0.1667, 0.4967], ["Ga", 0.0, 0.5, 0.4575], ["Ga", 0.1667, 0.8333, 0.4575], ["Ga", 0.0, 0.0, 0.4575], ["Ga", 0.1667, 0.3333, 0.4575], ["Ga", 0.3333, 0.6667, 0.4575], ["Ga", 0.3333, 0.1667, 0.4575], ["Ga", 0.5, 0.5, 0.4575], ["Ga", 0.6667, 0.8333, 0.4575], ["Ga", 0.5, 0.0, 0.4575], ["Ga", 0.6667, 0.3333, 0.4575], ["Ga", 0.8333, 0.6667, 0.4575], ["Ga", 0.8333, 0.1667, 0.4575], ["N", 0.1667, 0.6667, 0.4447], ["N", 0.3333, 1.0, 0.4447], ["N", 0.1667, 0.1667, 0.4447], ["N", 0.3333, 0.5, 0.4447], ["N", 0.5, 0.8333, 0.4447], ["N", 0.5, 0.3333, 0.4447], ["N", 0.6667, 0.6667, 0.4447], ["N", 0.8333, 1.0, 0.4447], ["N", 0.6667, 0.1667, 0.4447], ["N", 0.8333, 0.5, 0.4447], ["N", 0.0, 0.8333, 0.4447], ["N", 1.0, 0.3333, 0.4447], ["Ga", 0.1667, 0.6667, 0.4055], ["Ga", 0.3333, 1.0, 0.4055], ["Ga", 0.1667, 0.1667, 0.4055], ["Ga", 0.3333, 0.5, 0.4055], ["Ga", 0.5, 0.8333, 0.4055], ["Ga", 0.5, 0.3333, 0.4055], ["Ga", 0.6667, 0.6667, 0.4055], ["Ga", 0.8333, 1.0, 0.4055], ["Ga", 0.6667, 0.1667, 0.4055], ["Ga", 0.8333, 0.5, 0.4055], ["Ga", 0.0, 0.8333, 0.4055], ["Ga", 1.0, 0.3333, 0.4055], ["N", 0.0, 0.5, 0.3927], ["N", 0.1667, 0.8333, 0.3927], ["N", 0.0, 0.0, 0.3927], ["N", 0.1667, 0.3333, 0.3927], ["N", 0.3333, 0.6667, 0.3927], ["N", 0.3333, 0.1667, 0.3927], ["N", 0.5, 0.5, 0.3927], ["N", 0.6667, 0.8333, 0.3927], ["N", 0.5, 0.0, 0.3927], ["N", 0.6667, 0.3333, 0.3927], ["N", 0.8333, 0.6667, 0.3927], ["N", 0.8333, 0.1667, 0.3927], ["Ga", 0.0, 0.5, 0.3536], ["Ga", 0.1667, 0.8333, 0.3536], ["Ga", 0.0, 0.0, 0.3536], ["Ga", 0.1667, 0.3333, 0.3536], ["Ga", 0.3333, 0.6667, 0.3536], ["Ga", 0.3333, 0.1667, 0.3536], ["Ga", 0.5, 0.5, 0.3536], ["Ga", 0.6667, 0.8333, 0.3536], ["Ga", 0.5, 0.0, 0.3536], ["Ga", 0.6667, 0.3333, 0.3536], ["Ga", 0.8333, 0.6667, 0.3536], ["Ga", 0.8333, 0.1667, 0.3536], ["N", 0.1667, 0.6667, 0.3408], ["N", 0.3333, 1.0, 0.3408], ["N", 0.1667, 0.1667, 0.3408], ["N", 0.3333, 0.5, 0.3408], ["N", 0.5, 0.8333, 0.3408], ["N", 0.5, 0.3333, 0.3408], ["N", 0.6667, 0.6667, 0.3408], ["N", 0.8333, 1.0, 0.3408], ["N", 0.6667, 0.1667, 0.3408], ["N", 0.8333, 0.5, 0.3408], ["N", 0.0, 0.8333, 0.3408], ["N", 1.0, 0.3333, 0.3408], ["H", 0.3333, 1.0, 0.3203], ["H", 0.1667, 0.1667, 0.3203], ["H", 0.3333, 0.5, 0.3203], ["H", 0.5, 0.8333, 0.3203], ["H", 0.6667, 0.6667, 0.3203], ["H", 0.6667, 0.1667, 0.3203], ["H", 0.8333, 0.5, 0.3203], ["H", 0.0, 0.8333, 0.3203], ["H", 1.0, 0.3333, 0.3203], ["Ga", 0.0028, 0.5023, 0.0016], ["Ga", 0.1651, 0.8338, 0.0006], ["Ga", 0.002, 0.0073, 0.9988], ["Ga", 0.1692, 0.3366, 0.0006], ["Ga", 0.3334, 0.6643, 0.9989], ["Ga", 0.3314, 0.164, 0.9988], ["Ga", 0.5016, 0.496, 0.9989], ["Ga", 0.6645, 0.833, 0.9999], ["Ga", 0.4995, 0.9991, 0.0012], ["Ga", 0.6645, 0.3267, 0.0016], ["Ga", 0.8335, 0.6708, 0.0007], ["Ga", 0.8353, 0.1663, 0.0018], ["N", 0.1681, 0.6679, 0.0133], ["N", 0.3313, 0.9996, 0.0131], ["N", 0.1666, 0.1682, 0.0128], ["N", 0.3382, 0.5014, 0.0123], ["N", 0.4988, 0.8303, 0.0131], ["N", 0.4992, 0.3296, 0.0129], ["N", 0.6652, 0.6647, 0.0123], ["N", 0.8338, 0.9988, 0.0131], ["N", 0.6677, 0.1635, 0.014], ["N", 0.8324, 0.5018, 0.0124], ["N", 0.0, 0.8383, 0.0123], ["N", 0.0026, 0.3363, 0.0136], ["Ga", 0.1677, 0.6673, 0.052], ["Ga", 0.333, 0.0005, 0.0519], ["Ga", 0.1666, 0.1665, 0.0516], ["Ga", 0.3344, 0.5007, 0.0515], ["Ga", 0.4997, 0.8325, 0.0518], ["Ga", 0.4991, 0.3326, 0.0518], ["Ga", 0.6659, 0.6661, 0.0516], ["Ga", 0.8336, 0.9995, 0.0519], ["Ga", 0.6666, 0.1658, 0.0526], ["Ga", 0.8331, 0.5005, 0.0519], ["Ga", 0.0004, 0.8348, 0.0517], ["Ga", 0.0008, 0.3338, 0.0523], ["N", 0.0, 0.5, 0.0648], ["N", 0.1667, 0.8333, 0.0648], ["N", 0.0, 0.0, 0.0648], ["N", 0.1667, 0.3333, 0.0648], ["N", 0.3333, 0.6667, 0.0648], ["N", 0.3333, 0.1667, 0.0648], ["N", 0.5, 0.5, 0.0648], ["N", 0.6667, 0.8333, 0.0648], ["N", 0.5, 0.0, 0.0648], ["N", 0.6667, 0.3333, 0.0648], ["N", 0.8333, 0.6667, 0.0648], ["N", 0.8333, 0.1667, 0.0648], ["Ga", 0.0, 0.5, 0.1039], ["Ga", 0.1667, 0.8333, 0.1039], ["Ga", 0.0, 0.0, 0.1039], ["Ga", 0.1667, 0.3333, 0.1039], ["Ga", 0.3333, 0.6667, 0.1039], ["Ga", 0.3333, 0.1667, 0.1039], ["Ga", 0.5, 0.5, 0.1039], ["Ga", 0.6667, 0.8333, 0.1039], ["Ga", 0.5, 0.0, 0.1039], ["Ga", 0.6667, 0.3333, 0.1039], ["Ga", 0.8333, 0.6667, 0.1039], ["Ga", 0.8333, 0.1667, 0.1039], ["N", 0.1667, 0.6667, 0.1168], ["N", 0.3333, 1.0, 0.1168], ["N", 0.1667, 0.1667, 0.1168], ["N", 0.3333, 0.5, 0.1168], ["N", 0.5, 0.8333, 0.1168], ["N", 0.5, 0.3333, 0.1168], ["N", 0.6667, 0.6667, 0.1168], ["N", 0.8333, 1.0, 0.1168], ["N", 0.6667, 0.1667, 0.1168], ["N", 0.8333, 0.5, 0.1168], ["N", 0.0, 0.8333, 0.1168], ["N", 1.0, 0.3333, 0.1168], ["Ga", 0.1667, 0.6667, 0.1559], ["Ga", 0.3333, 1.0, 0.1559], ["Ga", 0.1667, 0.1667, 0.1559], ["Ga", 0.3333, 0.5, 0.1559], ["Ga", 0.5, 0.8333, 0.1559], ["Ga", 0.5, 0.3333, 0.1559], ["Ga", 0.6667, 0.6667, 0.1559], ["Ga", 0.8333, 1.0, 0.1559], ["Ga", 0.6667, 0.1667, 0.1559], ["Ga", 0.8333, 0.5, 0.1559], ["Ga", 0.0, 0.8333, 0.1559], ["Ga", 1.0, 0.3333, 0.1559], ["N", 0.0, 0.5, 0.1687], ["N", 0.1667, 0.8333, 0.1687], ["N", 0.0, 0.0, 0.1687], ["N", 0.1667, 0.3333, 0.1687], ["N", 0.3333, 0.6667, 0.1687], ["N", 0.3333, 0.1667, 0.1687], ["N", 0.5, 0.5, 0.1687], ["N", 0.6667, 0.8333, 0.1687], ["N", 0.5, 0.0, 0.1687], ["N", 0.6667, 0.3333, 0.1687], ["N", 0.8333, 0.6667, 0.1687], ["N", 0.8333, 0.1667, 0.1687], ["Ga", 0.0, 0.5, 0.2079], ["Ga", 0.1667, 0.8333, 0.2079], ["Ga", 0.0, 0.0, 0.2079], ["Ga", 0.1667, 0.3333, 0.2079], ["Ga", 0.3333, 0.6667, 0.2079], ["Ga", 0.3333, 0.1667, 0.2079], ["Ga", 0.5, 0.5, 0.2079], ["Ga", 0.6667, 0.8333, 0.2079], ["Ga", 0.5, 0.0, 0.2079], ["Ga", 0.6667, 0.3333, 0.2079], ["Ga", 0.8333, 0.6667, 0.2079], ["Ga", 0.8333, 0.1667, 0.2079], ["N", 0.1667, 0.6667, 0.2207], ["N", 0.3333, 1.0, 0.2207], ["N", 0.1667, 0.1667, 0.2207], ["N", 0.3333, 0.5, 0.2207], ["N", 0.5, 0.8333, 0.2207], ["N", 0.5, 0.3333, 0.2207], ["N", 0.6667, 0.6667, 0.2207], ["N", 0.8333, 1.0, 0.2207], ["N", 0.6667, 0.1667, 0.2207], ["N", 0.8333, 0.5, 0.2207], ["N", 0.0, 0.8333, 0.2207], ["N", 1.0, 0.3333, 0.2207], ["H", 0.3333, 1.0, 0.2411], ["H", 0.1667, 0.1667, 0.2411], ["H", 0.3333, 0.5, 0.2411], ["H", 0.5, 0.8333, 0.2411], ["H", 0.6667, 0.6667, 0.2411], ["H", 0.6667, 0.1667, 0.2411], ["H", 0.8333, 0.5, 0.2411], ["H", 0.0, 0.8333, 0.2411], ["H", 1.0, 0.3333, 0.2411], ["Ba", 0.1899, 0.6376, 0.7198], ["Ga", 0.2046, 0.9948, 0.7609], ["O", 0.7447, 0.6824, 0.7025], ["O", 0.8402, 0.5194, 0.6467], ["Ba", 0.8044, 0.0735, 0.8293], ["Ba", 0.0298, 0.9101, 0.7008], ["O", 0.3637, 0.8734, 0.9173], ["O", 0.3933, 0.6655, 0.8825], ["O", 0.6596, 0.8182, 0.598], ["O", 0.5329, 0.5043, 0.5983], ["Ga", 0.8331, 0.8502, 0.9482], ["O", 0.4254, 0.9159, 0.688], ["O", 0.6773, 0.8351, 0.9634], ["O", 0.5559, 0.5581, 0.8275], ["Ga", 0.4892, 0.034, 0.8471], ["Ga", 0.9638, 0.6731, 0.8847], ["Ga", 0.676, 0.6896, 0.6169], ["O", 0.4734, 0.332, 0.9178], ["O", 0.1779, 0.3416, 0.9637], ["Ga", 0.9893, 0.8361, 0.6204], ["O", 0.1644, 0.1842, 0.6458], ["O", 0.381, 0.1316, 0.7777], ["O", 0.0316, 0.9979, 0.5989], ["O", 0.696, 0.9033, 0.6782], ["Ba", 0.7301, 0.3172, 0.8796], ["Ga", 0.6712, 0.1615, 0.6133], ["O", 0.6686, 0.3412, 0.5988], ["Ga", 0.5272, 0.8335, 0.6968], ["Ga", 0.1543, 0.6793, 0.7841], ["Ga", 0.9396, 0.5174, 0.8304], ["Ba", 0.8768, 0.0895, 0.6456], ["O", 0.5846, 0.0119, 0.8777], ["O", 0.6741, 0.153, 0.6483], ["Ba", 0.798, 0.1052, 0.722], ["Ga", 0.7102, 0.7461, 0.672], ["Ba", 0.063, 0.3495, 0.7806], ["O", 0.0221, 0.1456, 0.7008], ["Ba", 0.511, 0.5138, 0.8782], ["O", 0.8452, 0.6099, 0.8178], ["O", 0.7616, 0.8305, 0.8497], ["O", 0.4873, 0.1967, 0.8495], ["O", 0.3127, 0.6642, 0.5989], ["O", 0.8478, 0.0965, 0.7709], ["Ga", 0.1536, 0.6507, 0.6112], ["Ga", 0.3116, 0.2212, 0.668], ["O", 0.9902, 0.5039, 0.9641], ["O", 0.8332, 0.6666, 0.5989], ["O", 0.1525, 0.622, 0.6471], ["O", 0.8263, 0.1754, 0.5979], ["Ba", 0.2031, 0.0006, 0.9182], ["O", 0.8512, 0.6997, 0.9622], ["O", 0.2532, 0.9106, 0.7331], ["O", 0.1129, 0.5738, 0.8157], ["O", 0.6677, 0.3005, 0.9649], ["O", 0.5893, 0.6086, 0.6487], ["Ba", 0.3957, 0.6954, 0.8258], ["Ba", 0.8487, 0.6486, 0.7565], ["O", 0.288, 0.0603, 0.6816], ["Ba", 0.4762, 0.5952, 0.7399], ["O", 0.9277, 0.2841, 0.9204], ["O", 0.8135, 0.3274, 0.829], ["O", 0.0132, 0.9338, 0.7553], ["Ba", 0.6655, 0.426, 0.687], ["Ga", 0.5006, 0.3377, 0.6129], ["Ga", 0.739, 0.7008, 0.8223], ["O", 0.7741, 0.6267, 0.886], ["Ga", 0.0106, 0.6426, 0.663], ["Ba", 0.1668, 0.9755, 0.8304], ["O", 0.1738, 0.2368, 0.9193], ["Ga", 0.6154, 0.4047, 0.9425], ["O", 0.1544, 0.8132, 0.9633], ["Ba", 0.366, 0.9569, 0.6417], ["Ba", 0.5915, 0.35, 0.8079], ["O", 0.5466, 0.9721, 0.8186], ["Ba", 0.1811, 0.5286, 0.9171], ["Ga", 0.384, 0.0277, 0.7081], ["O", 0.9862, 0.5066, 0.5965], ["O", 0.9876, 0.0197, 0.9604], ["Ga", 0.3268, 0.8288, 0.9526], ["O", 0.8229, 0.8919, 0.9131], ["O", 0.9765, 0.6173, 0.698], ["O", 0.4828, 0.982, 0.9653], ["O", 0.7971, 0.4663, 0.928], ["O", 0.1928, 0.4064, 0.7376], ["O", 0.5073, 0.0379, 0.5971], ["O", 0.4094, 0.648, 0.6928], ["Ga", 0.1749, 0.1758, 0.6102], ["O", 0.5028, 0.4633, 0.962], ["O", 0.0157, 0.5565, 0.7617], ["Ga", 0.9676, 0.6425, 0.9465], ["O", 0.1656, 0.3236, 0.5979], ["O", 0.5816, 0.8709, 0.7319], ["O", 0.3179, 0.6655, 0.9622], ["O", 0.0309, 0.0831, 0.809], ["O", 0.0627, 0.7, 0.9157], ["O", 0.3415, 0.1889, 0.5972], ["Ga", 0.8377, 0.8187, 0.881], ["Ga", 0.409, 0.838, 0.8843], ["O", 0.0238, 0.8616, 0.8759], ["O", 0.3379, 0.3552, 0.6919], ["Ga", 0.8453, 0.3395, 0.948], ["O", 0.2604, 0.1731, 0.737], ["O", 0.5777, 0.4303, 0.7548], ["O", 0.8352, 0.8251, 0.64], ["O", 0.0756, 0.8249, 0.6506], ["O", 0.3235, 0.6891, 0.7753], ["O", 0.9747, 0.537, 0.8673], ["Ga", 0.9188, 0.9805, 0.7806], ["Ba", 0.6559, 0.0009, 0.9289], ["O", 0.3195, 0.8735, 0.8567], ["Ga", 0.0235, 0.2049, 0.9431], ["Ga", 0.8322, 0.5011, 0.6116], ["Ga", 0.1891, 0.269, 0.7168], ["O", 0.7711, 0.8023, 0.791], ["O", 0.8559, 0.1865, 0.9652], ["Ga", 0.447, 0.2508, 0.7475], ["Ga", 0.3263, 0.3091, 0.9443], ["Ba", 0.4877, 0.9583, 0.769], ["O", 0.1771, 0.8555, 0.788], ["Ba", 0.3238, 0.5139, 0.6495], ["O", 0.4749, 0.2931, 0.6474], ["O", 0.5323, 0.1812, 0.7239], ["O", 0.1365, 0.8057, 0.5992], ["O", 0.3128, 0.1582, 0.9626]]}, "definitions": "The barrier for holes is the channel's valence edge less the insulator's, and that for electrons is the insulator's conduction edge less the channel's. By our own rule, the glass's valence edge passes over one filled level for every 20 anions, which in oxides usually puts it 0.2 to 0.7 eV under the highest, and with nitrogen can put it further. Its conduction edge passes over up to as many empty levels that are spread over fewer than ten atoms.", "run_times": ["r²SCAN and HSE06 on the channel's crystal (4 atoms): 11 s on 16 vCPUs (Intel Xeon).", "melt, quench and vibrations of the glass with PET-MAD, 6 runs (108 atoms): 1,372 to 1,955 s each on 4 vCPUs (AMD EPYC).", "r²SCAN relaxation of the glass in the DFT code, 6 runs (108 atoms): 368 to 705 s each on 16 vCPUs (Intel Xeon).", "levels of the glass in the DFT code, once with HSE06 and twice with dielectric-dependent PBE0, 6 runs (108 atoms): 578 to 1,204 s each on 16 vCPUs (Intel Xeon).", "melt and quench of the insulator on the channel with PET-MAD, 10 runs (292 atoms): 1,110 to 1,797 s each on 16 vCPUs (AMD EPYC, Intel Xeon).", "r²SCAN relaxation of the stack in the DFT code, 10 runs (382 atoms): 435 to 1,446 s each on 16 vCPUs (Intel Xeon)."]}